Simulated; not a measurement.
{"formula": "C6H8CoO4", "space_group": "P2/c", "property": "magnetic ground state among collinear orders", "method": {"name": "r²SCAN+rVV10", "program": "dft", "known_error": "On insulators without a U in our tests, it told rightly whether a magnet has a net moment or is an antiferromagnet in 124 of 135, missed measured ordered moments by 0.4 μB on average, and gave an order to 9 of 22 that really have none. Its competing phases and elements may have used any of our builds. Put on one zero, their energies agreed within 0.13 meV per atom in nine of ten, but about one magnetic run in fifty ended in another state."}, "notes": ["The moments are spins alone, and a site's is that within a sphere whose radius is about 0.4 of its atom's shortest bond.", "A label such as O1 counts that element's sites, in the structure's order.", "Without a U, the gap in r²SCAN+rVV10 of a compound with moments on an open d shell can be several times too narrow."], "caution": "Some of these results are doubtful; see the notes after them.", "values": {"magnetic_order": "antiferromagnetic", "kind_of_order_is_decided_in_this_method": true, "net_moment_μB_per_formula_unit": 0.0, "site_moments_μB": {"Co": [2.44, -2.44], "O1": [0.03, -0.03], "O2": [0.03, -0.03], "O4": [0.03, -0.03]}, "list_of_orders": [{"order": "spins opposed in all of the Co–Co pairs at 4.58 Å, all at 4.74 Å, all at 7.80 Å and all at 8.15 Å", "energy_meV_per_magnetic_atom": -5.9}, {"order": "the ground state's order (spins opposed in all of the Co–Co pairs at 4.58 Å, all at 4.74 Å, all at 7.80 Å and none at 8.15 Å)", "energy_meV_per_magnetic_atom": -5.9}, {"order": "spins opposed in all of the Co–Co pairs at 4.58 Å, all at 4.74 Å, none at 7.80 Å and none at 8.15 Å", "energy_meV_per_magnetic_atom": -5.9}, {"order": "spins opposed in all of the Co–Co pairs at 4.58 Å, all at 4.74 Å, none at 7.80 Å and all at 8.15 Å", "energy_meV_per_magnetic_atom": -5.9}, {"order": "parallel spins", "energy_meV_per_magnetic_atom": 0}]}, "structure": {"cell": {"a": 15.863, "b": 4.744, "c": 9.131, "beta": 89.26}, "sites": [["Co", "4g", 0.2442, 0.0373, 0.2944], ["H", "4g", -0.0036, 0.2803, 0.6229], ["H", "4g", 0.0646, 0.2648, 0.4713], ["H", "4g", 0.0625, 0.2452, 0.1911], ["H", "4g", 0.1323, 0.2802, 0.0453], ["H", "4g", 0.3619, 0.446, 0.4059], ["H", "4g", 0.4228, 0.1429, 0.3844], ["H", "4g", 0.442, 0.4189, 0.1289], ["H", "4g", 0.5011, 0.2708, 0.6179], ["C", "4g", 0.0309, 0.4119, 0.544], ["C", "4g", 0.0942, 0.4041, 0.1229], ["C", "4g", 0.1549, 0.4391, 0.7182], ["C", "4g", 0.3359, 0.1269, 0.5603], ["C", "4g", 0.3979, 0.2887, 0.4674], ["C", "4g", 0.4686, 0.4277, 0.5513], ["O", "4g", 0.1451, 0.1766, 0.7354], ["O", "4g", 0.2154, 0.4337, 0.2791], ["O", "4g", 0.2726, 0.0092, 0.5022], ["O", "4g", 0.3465, 0.1099, 0.697]], "relaxed_in": "r²SCAN+rVV10", "starting_structure": "a measured one from the Crystallography Open Database"}, "ground_state": {"method": "r²SCAN+rVV10", "program": "dft", "energy_above_hull_meV_per_atom": 112}, "notes_on_the_results": {"notes": ["By their coarse meshes of k-points, the list's energies can be several meV off.", "Spins are opposed in all of the Co–Co pairs at 4.58 Å and in all at 4.74 Å.", "This is the lowest state found from 26 collinear starts. The list's distances and energies, per Co, are from rougher runs with fewer k-points, on the structure relaxed from parallel spins. With the full k-points, and relaxed only where that promised a gain, this state lies 5.9 meV per Co below parallel spins. Relaxing this order promised next to no gain, so its structure is the one to which the parallel start relaxed. The list leaves out further states, from −4.3 up."]}}